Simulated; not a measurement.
{"formula": "GaN", "space_group": "P6_3mc", "property": "point defect", "of": {"defect": "Eu on Ga's site"}, "method": {"name": "r²SCAN supercell at one k-point, searched from several starting structures in PBEsol, relaxed in VASP, given its energies by single points in our DFT code, corrected for its size, and set against HSE06's band edges, with VASP's changes of energy in a larger supercell of 140 atoms", "program": "VASP 6.6.1 for the supercells' structures, with our DFT code for their energies, our DFT code for the band edges and the permittivity, and pydefect 0.10.1 for the correction", "known_error": "Levels of a 4f shell weren't checked against measurement, but in r²SCAN Eu's lay 1.1 and 2.9 eV nearer the valence band, in two crystals, than an empirical model of spectra puts them; formation energies were 0.5 eV off for Schottky and Frenkel pairs, nearly all in halides, and a like calculation of neutral oxygen vacancies was 0.8 eV off; those tests had no larger supercell. All those tests but the oxygen vacancies' had VASP's energies for the supercells, and not our DFT code's. The cells weren't relaxed again in our DFT code, which would usually change the energies only slightly. A capture's relaxation and emission peak are more sensitive to that."}, "notes": ["Charges from +2 to −2 were calculated, in a supercell of 72 atoms whose images lie 9.5 Å apart. There, at one mean-value k-point, away from Γ, VASP relaxed 17 defect structures with PBEsol, and then, with r²SCAN, the best at each charge that the defect held. A relaxation stops, often at its first step in the second functional, once it is predicted to gain under 4 meV more in the first or 8 meV in the second, and that gain is counted. One that runs out of steps may have up to 50 meV left. The size correction (after Kumagai and Oba) uses a static permittivity of 9.6 to 10.6 by axis.", "Where Eu has a partly filled d or f shell, its levels are less sure, since r²SCAN misplaces such a shell. Spin–orbit coupling is left out, though it is strong in the f shell of Eu.", "N₂ is taken as no richer than at 1000 K and 1 bar, and all else is at 0 K.", "The remaining notes are on the crystal's structure and ground state.", "The gap in r²SCAN is typically 20 to 30% too narrow, by our tests."], "caution": "Some of these results are doubtful; see the notes after them.", "structure": {"cell": {"a": 3.183, "c": 5.183}, "sites": [["Ga", "2b", "1/3", "2/3", 0], ["N", "2b", "1/3", "2/3", 0.3768]], "relaxed_in": "r²SCAN", "starting_structure": "a calculated one from the Materials Project"}, "values": {"host_band_gap_eV": 3.2, "stable_charges": null, "transition_levels": [{"charges": "0/-1", "above_valence_band_eV": 2.63, "below_conduction_band_eV": 0.56}], "formation_energy_with_fermi_level_at_valence_band_top_eV": {"0": 2.28, "-1": 4.91}, "formation_energy_with_fermi_level_in_mid_gap_eV": 2.28, "growth_for_these_energies": {"favours_the_defect": "most", "chemical_potentials_from_elements_at_0_K_eV": {"Eu": -1.47, "Ga": -0.28}, "in_equilibrium_with": ["N₂ gas at 1000 K and 1 bar", "solid EuGaN (structure by analogy)"]}, "unpaired_electrons": {"0": 6, "-1": 7}, "capture_of_a_carrier": {"charge_before": -1, "captures": "hole", "zero_phonon_line_eV": 2.63, "relaxation_energy_eV": 0.44, "mean_phonon_energy_meV": 71, "huang_rhys_factor": null, "classical_barrier_to_nonradiative_capture_eV": null, "emission_peak_if_radiative_eV": 2.19, "emission_width_at_300_K_eV": 0.44}}, "ground_state": {"method": "r²SCAN", "program": "our DFT code", "energy_above_hull_meV_per_atom": 0, "magnetic_order": "none"}, "notes_on_the_results": {"notes": ["Aligned by the mean electrostatic potential, HSE06's valence-band top lies 0.56 eV below r²SCAN's, and its conduction-band bottom 0.30 eV above r²SCAN's, whose gap is 2.34 eV with the supercell's settings. Unless it is said below, a deep level stays put while those edges move, so its depth changes by that edge's shift.", "The formation energies and levels are from single points in our DFT code with r²SCAN, at the same k-point, on the structures that VASP relaxed: the perfect cell's and the defect's at charges of +1, 0, −1 and −2. The elements' energies are our DFT code's too, as the chemical potentials are. The structures, the spins, the orbitals that decide which states count, the changes in the larger supercell and the relaxation that follows a capture are VASP's. So are r²SCAN's own gap and band edges above. Any other structure's energy is VASP's, plus the two codes' difference at the nearest of those charges.", "With r²SCAN, VASP also relaxed the states that are stable or nearly so in a larger supercell, of 140 atoms whose images lie 12.2 Å apart, and corrected them likewise. That changed their energies by −0.13 eV at 0 and −0.21 eV at −1. The results include those changes, while the structures, the relaxation that follows a capture and the energy of any state that wasn't run there are the first cell's. Counting from the valence-band top, the first cell alone gave (+1/0) at 0.37 eV; (0/−1) at 2.71 eV. Not all of that is settled. A still larger cell might move the formation energy by up to as much again, either way.", "Not every state passed its checks in the larger supercell: at a charge of +1, a carrier that was held in the first cell didn't stay localised there. So that cell gives no settled energy at a charge of +1. Any figure for that charge is only rough, and takes its change from the nearest states that passed, as −0.13 eV at +1. That leaves the list of stable charges and the level (+1/0) unsettled.", "It isn't clear whether one of its orbitals shifts with a band edge from r²SCAN to HSE06, which leaves its donor level (between 2.82 and 3.20 eV below the conduction-band bottom) unsettled.", "At a charge of 0, with six unpaired electrons and 97% of the atoms' spin on one Eu, it has 4 N at 2.20 to 2.25 Å, where Ga had 4 N at 1.95 Å. At a charge of −1, with seven unpaired electrons and 96% of the atoms' spin on one Eu, it has 4 N at 2.26 to 2.30 Å, where Ga had 4 N at 1.95 Å. At a charge of +1, with five unpaired electrons and 86% of the atoms' spin on one Eu, it has 4 N at 2.20 to 2.25 Å, where Ga had 4 N at 1.95 Å.", "At a charge of −1 the defect can capture a hole from the valence-band top, which frees 2.63 eV. The atoms then move, by 0.8 amu^½ Å in mass-weighted distance, and give 0.44 eV to phonons, so the emission peaks at 2.19 eV. Of that relaxation, 0.17 eV is the correction for the cell's size, mostly for the ions' polarisation beyond it. The motion and its forces are only those within the cell. By the forces that set off that motion, the phonons' mean energy is 71 meV. That makes the band 0.41 eV wide at half its height in the cold, and 0.44 eV at 300 K. The classical barrier to capture and the Huang–Rhys factor are too sensitive to the small forces that were left on the initial structure to be given. Any error in HSE06's gap passes into these energies. Stiff modes rule the phonons' mean energy, so a Huang–Rhys factor made from it would be a lower bound. This isn't the light of a transition within Eu's own d or f shells, which wasn't calculated. In our tests in GaN, this method's emission peaks were 0.15 to 0.9 eV too low.", "This method gives each carrier all of its band edge's move from r²SCAN to HSE06, or none of it, though a carrier may really take a part. Carriers that several atoms near the defect share, or that spread widely only in the larger supercell, are given none, which may leave the calculated state too low at a charge of +1. Carriers in a wide orbital are given all of it, which raises the calculated state by 0.3 eV at a charge of −2, and may be too much. So the energy at a charge of +1 or −2 turns on that, and isn't settled. That leaves the same results unsettled.", "The energy at a charge of +1 turns on whether one of its orbitals shifts with a band edge from r²SCAN to HSE06, so neither that nor its levels are settled. Whether a charge more positive than 0 is stable isn't known, since that turns on an energy that this method can't give.", "These numbers aren't settled, and are only for information. The charges that came out stable are +1, 0 and −1. With the Fermi level at the valence-band top, the formation energy came out at 1.90 eV at a charge of +1 and 9.91 eV at −2. Counted from the valence-band top, the runs put the level (+1/0) at 0.37 eV.", "Each charge's spin was set by Hund's rule. An electron that might trap itself beside it wasn't sought. Only the nearest neighbours are listed, so longer bonds may be left out. HSE06 often makes so wide a gap too narrow, by a few tenths of an eV or, in the widest, by over 2 eV, so levels may lie further from one edge or both than is given, and one just inside the true gap may be missed. The edges' error also passes into the formation energies of charged states, and of those with a shallow or localised carrier."]}, "run_times": {"this_property": ["Our DFT code, r²SCAN single point, 6 runs: from 5 s (4 atoms, 245 k-points) to 2.6 min (72 atoms, 1 k-point, spin-polarised) on 4 vCPUs, summing to 9.8 min.", "Our DFT code, HSE06 single point (4 atoms, 245 k-points): 9 s on 16 vCPUs (AMD EPYC).", "Our DFT code, r²SCAN single point with band energies (4 atoms, 486 k-points, bands at 4 k-points): 3 s on 4 vCPUs (AMD EPYC).", "Our DFT code, r²SCAN DFPT Γ-point phonons, permittivity and Born charges with their ground state (4 atoms, 486 k-points, 486-point k-mesh for the density and further k-points of its own for the field's response): 17 s on 4 vCPUs (AMD EPYC).", "pydefect, finite-size charge corrections, 23 runs: 2 to 3 s each on 4 vCPUs, summing to 50 s.", "Its runs, timed or not, include those on the perfect crystal, and any on an element, but not those behind its hull of competing phases."]}}